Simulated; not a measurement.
{"formula": "La2Pd4P3", "space_group": "I-4m2", "property": "surface energy and work function", "of": {"face": "(1 1 4)", "termination": "Pd, with P at 0.20 Å beneath it as cut"}, "method": {"name": "r²SCAN on a slab", "program": "dft", "known_error": "In our r²SCAN tests, work functions were 0.2 eV too low on average and up to 0.7 (37 faces of 16 crystals), and five elements' mean surface energies within 21% of measurement; compounds' are untested."}, "notes": ["The surface stress is rough: in our test on one face of a metal, it went from 0.8 to 1.9 N/m with the mesh and the thickness.", "The cut breaks 14.9 La–Pd (3.24 to 3.38 Å), 8.9 La–P (3.14 to 3.16 Å), 8.9 Pd–P (2.34 to 2.53 Å) and 3.0 Pd–Pd (2.96 Å) bonds per nm², for the two new faces together.", "The slab is bare and stoichiometric. A learned potential (PET-OMat) chose its cut and starting positions, from which r²SCAN relaxed it. A reconstruction may have been missed, and no other thickness was tried."], "values": {"surface_energy_J_per_m2": 1.12, "work_function_eV": 3.78, "tensile_surface_stress_averaged_over_directions_N_per_m": 1.2, "outer_atoms_move_out_from_slab_middle_A": {"Pd": -0.28}}, "structure": {"cell": {"a": 4.19, "c": 19.388}, "sites": [["La", "4e", 0, 0, 0.1291], ["Pd", "4e", 0, 0, 0.3033], ["Pd", "4f", 0, 0.5, 0.4999], ["P", "2c", 0, 0.5, 0.25], ["P", "4e", 0, 0, 0.4273]], "relaxed_in": "r²SCAN", "starting_structure": "a guess, made by putting other elements into another crystal's structure, and relaxing or resizing it with learned potentials", "slab": {"atoms": 45, "thickness_A": 12.6, "surface_cell": {"a": 5.93, "b": 11.74, "gamma": 75.4}}}, "ground_state": {"method": "r²SCAN", "program": "dft", "energy_above_hull_meV_per_atom": 0, "magnetic_order": "none"}, "run_times": {"this_property": ["The learned potential PET-OMat, first guess at the structure, which DFT may not use (9 atoms): 9 s on 4 vCPUs (AMD EPYC).", "The learned potential PET-OMat, screening and relaxations of candidate slabs, 3 runs (at most 112 atoms): from 36 s (1 face) to 2.6 min (12 faces) on 16 vCPUs, summing to 4.3 min.", "r²SCAN relaxation in a fixed cell, 4 runs (cell with vacuum): from 24 s (18 atoms, 81 k-points, 5 steps) to 4.8 min (45 atoms, 28 k-points, 5 steps) on 16 vCPUs, summing to 9.8 min.", "r²SCAN single point, 6 runs: from 50 s (18 atoms, 169 k-points, cell with vacuum) to 4.6 min (54 atoms, 42 k-points, cell with vacuum) on 16 vCPUs, summing to 12 min.", "r²SCAN single point, 2 runs (9 atoms): 2.4 min (1,183 k-points) and 4.3 min (1,248 k-points) on 4 vCPUs (Intel Xeon).", "Together these used 7.5 vCPU-hours.", "These runs were for 4 cuts of its faces together."]}}